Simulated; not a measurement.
{"material": "amorphous Ga₀.₇Si₀.₃O₁.₆₅ on InGaAs₂", "family": "amorphous insulators on silicon, germanium and other cubic channels", "design": {"channel": "InGaAs2", "host": "Ga", "guest": "Si", "share": 0.3, "nitrogen": 0}, "what": "one cell of amorphous Ga₀.₇Si₀.₃O₁.₆₅", "formula": "Ga32O76Si14", "method": "Quenched from the melt with the learned potential PET-MAD, which also gave the vibrations, and relaxed with its cell in r²SCAN (our DFT code). The gap with vibrations is from one snapshot, so its difference from the gap at rest is noisy. A gap is at Γ. It passes over one filled level for every 20 anions, and up to as many empty ones that are spread over fewer than ten atoms. The optical permittivity is from r²SCAN in VASP.", "check_against_measurements": {"summary": "This method failed its check, against internal photoemission from one group on 12 channels and photoemission from seven groups on silicon. Between channels, a change in the insulator's conduction edge over the channel's valence edge was 0.68 eV off (root mean square), where 0.5 was allowed and predicting no change gives 0.70. A change of insulator was 0.69 eV off for electrons, against 0.64, and 0.87 for holes, against 0.92. Without silica, both were about twice as far off as predicting no change. Against internal photoemission, the conduction edges of insulators other than silica lay 0.5 eV too low on silicon, on average, and 0.5 eV too high on germanium. Barriers for holes were 0.7 eV too high on average, and Al₂O₃'s and HfO₂'s on silicon 0.9 to 2.3 eV too high. Nine of the alloy channels weren't compared, SiGe among them. The channel's gap, which the barrier for electrons subtracts, is unchecked, as are the density, the permittivity and the bonds.", "properties": {}}, "caveats": ["By our own rule, a cell is partly crystallised if its cations' strongest Bragg peak is over half a perfect crystal's. Glassy ones have 0.15 to 0.4 of it, and some lie between.", "The hybrid's gaps of these glasses can miss those of real films by about 2 eV either way. Silica's is 9.9 eV against a measured 8.9 (Afanas'ev and Stesmans, 2000)."], "quench_ps": 14.1, "partly_crystallised": false, "density_g_cm3": 3.674, "optical_permittivity_zz": 2.68, "gap_ev": {"r2scan": 3.291, "hse06": 4.455, "dielectric_dependent_pbe0": 6.459, "dielectric_dependent_pbe0_with_vibrations": 6.109}, "cations": {"Ga": {"anions_around": 4.312, "median_bond_angstrom": 1.883}, "Si": {"anions_around": 4.0, "median_bond_angstrom": 1.629}}, "largest_force_left_ev_angstrom": 0.033, "structure_from_learned_potential": {"lattice_angstrom": [[12.049, 0.0, 0.0], [0.0, 12.049, 0.0], [0.0, 0.0, 12.049]], "sites_fractional": [["Ga", 0.9895, 0.7254, 0.2986], ["Ga", 0.5559, 0.6164, 0.0798], ["O", 0.7019, 0.8904, 0.4129], ["Ga", 0.9821, 0.1917, 0.6239], ["O", 0.6775, 0.308, 0.9729], ["O", 0.966, 0.3059, 0.7258], ["O", 0.4573, 0.6658, 0.193], ["Si", 0.2677, 0.9529, 0.7929], ["Si", 0.585, 0.9295, 0.3472], ["O", 0.1119, 0.8246, 0.986], ["Ga", 0.4239, 0.6934, 0.6442], ["O", 0.3513, 0.1441, 0.2466], ["Ga", 0.6799, 0.0045, 0.8679], ["O", 0.885, 0.0926, 0.5676], ["O", 0.799, 0.4672, 0.31], ["O", 0.8796, 0.1703, 0.9399], ["Ga", 0.8663, 0.9997, 0.7089], ["Si", 0.3682, 0.8563, 0.4592], ["O", 0.3208, 0.5911, 0.6636], ["Si", 0.8932, 0.4382, 0.2123], ["O", 0.2738, 0.5351, 0.2743], ["O", 0.989, 0.0861, 0.7464], ["O", 0.1399, 0.1773, 0.355], ["O", 0.1156, 0.2524, 0.5847], ["O", 0.9686, 0.7807, 0.8228], ["Si", 0.849, 0.8002, 0.8808], ["O", 0.5988, 0.4723, 0.1415], ["O", 0.6064, 0.9235, 0.6311], ["Ga", 0.7094, 0.8406, 0.5662], ["O", 0.0112, 0.8357, 0.1843], ["O", 0.4657, 0.7558, 0.9967], ["Ga", 0.2675, 0.6912, 0.2795], ["Ga", 0.7256, 0.37, 0.4085], ["O", 0.1849, 0.0116, 0.1399], ["O", 0.9979, 0.5253, 0.2147], ["Ga", 0.5058, 0.6513, 0.3482], ["O", 0.2767, 0.9372, 0.4023], ["O", 0.6473, 0.543, 0.7017], ["Ga", 0.1234, 0.4869, 0.2865], ["Ga", 0.2955, 0.2705, 0.1688], ["O", 0.1219, 0.2758, 0.8665], ["O", 0.3598, 0.8652, 0.8361], ["O", 0.8577, 0.869, 0.6165], ["Ga", 0.2706, 0.0851, 0.3711], ["O", 0.9227, 0.6109, 0.4799], ["Ga", 0.2568, 0.2047, 0.8786], ["O", 0.5077, 0.7139, 0.7841], ["Si", 0.6166, 0.0588, 0.6329], ["O", 0.31, 0.3744, 0.4221], ["O", 0.573, 0.9037, 0.8712], ["O", 0.3586, 0.8184, 0.5853], ["O", 0.1138, 0.4805, 0.6663], ["O", 0.4014, 0.3697, 0.2185], ["Ga", 0.0566, 0.2401, 0.2385], ["O", 0.2795, 0.7939, 0.1688], ["Ga", 0.0496, 0.5351, 0.5316], ["O", 0.9149, 0.0039, 0.0739], ["O", 0.124, 0.6669, 0.3269], ["O", 0.2881, 0.023, 0.6849], ["Ga", 0.6388, 0.6282, 0.8238], ["Ga", 0.1825, 0.6196, 0.7019], ["Ga", 0.4397, 0.8187, 0.1376], ["O", 0.6117, 0.3025, 0.346], ["Ga", 0.7117, 0.7487, 0.2205], ["O", 0.7387, 0.6942, 0.5606], ["Si", 0.3648, 0.4467, 0.3286], ["Ga", 0.2983, 0.0488, 0.0534], ["O", 0.839, 0.0775, 0.3615], ["O", 0.8142, 0.2711, 0.4784], ["O", 0.5308, 0.6476, 0.5415], ["O", 0.4288, 0.9805, 0.1037], ["O", 0.6105, 0.5446, 0.9462], ["O", 0.5655, 0.8471, 0.241], ["O", 0.8384, 0.4437, 0.0908], ["O", 0.6544, 0.672, 0.3436], ["O", 0.9521, 0.834, 0.4129], ["O", 0.9358, 0.3222, 0.2641], ["O", 0.0187, 0.1822, 0.1075], ["O", 0.0979, 0.4327, 0.4295], ["O", 0.4755, 0.5062, 0.3655], ["O", 0.2639, 0.0481, 0.8976], ["Ga", 0.9815, 0.2102, 0.8454], ["O", 0.7156, 0.0743, 0.7312], ["Si", 0.7963, 0.1393, 0.4728], ["Si", 0.6744, 0.1987, 0.0471], ["Si", 0.6486, 0.5913, 0.5793], ["O", 0.8035, 0.8836, 0.2119], ["O", 0.6457, 0.0855, 0.9852], ["Si", 0.8997, 0.8805, 0.1145], ["Si", 0.9004, 0.138, 0.0682], ["O", 0.4891, 0.9121, 0.4378], ["O", 0.1527, 0.8853, 0.7823], ["O", 0.701, 0.5011, 0.4924], ["O", 0.1696, 0.3453, 0.2081], ["O", 0.8663, 0.8, 0.0149], ["O", 0.6782, 0.7005, 0.0879], ["O", 0.6754, 0.1001, 0.518], ["O", 0.5625, 0.2162, 0.1317], ["O", 0.8171, 0.9302, 0.8463], ["Ga", 0.5573, 0.3519, 0.2199], ["Ga", 0.4925, 0.0924, 0.1941], ["O", 0.1554, 0.6696, 0.8381], ["O", 0.5055, 0.1243, 0.6603], ["Si", 0.4778, 0.8146, 0.8741], ["O", 0.2937, 0.2565, 0.7395], ["Ga", 0.132, 0.3375, 0.7171], ["O", 0.5873, 0.0529, 0.3007], ["Ga", 0.7021, 0.445, 0.0276], ["Ga", 0.1526, 0.8685, 0.1203], ["Ga", 0.3563, 0.1484, 0.6384], ["Ga", 0.1938, 0.2874, 0.458], ["O", 0.7843, 0.1789, 0.1258], ["O", 0.3058, 0.1688, 0.4955], ["O", 0.0802, 0.681, 0.5936], ["O", 0.7589, 0.7168, 0.8352], ["O", 0.3733, 0.7377, 0.3832], ["Ga", 0.9492, 0.7545, 0.5509], ["Si", 0.0991, 0.7877, 0.8606], ["O", 0.3091, 0.2065, 0.0287], ["Ga", 0.8443, 0.9292, 0.3566], ["Ga", 0.788, 0.5992, 0.3939], ["O", 0.8475, 0.6843, 0.2775]]}, "structure_after_r2scan": {"lattice_angstrom": [[11.965, 0.431, -0.187], [0.431, 12.047, 0.189], [-0.187, 0.189, 12.062]], "sites_fractional": [["Ga", 0.9923, 0.738, 0.2977], ["Ga", 0.5616, 0.6154, 0.0889], ["O", 0.7097, 0.8902, 0.4132], ["Ga", 0.9563, 0.2086, 0.6042], ["O", 0.6552, 0.3025, 0.9774], ["O", 0.9487, 0.3185, 0.7099], ["O", 0.4653, 0.6698, 0.2039], ["Si", 0.2579, 0.9558, 0.7979], ["Si", 0.5822, 0.9159, 0.3542], ["O", 0.1214, 0.8072, 0.9896], ["Ga", 0.4294, 0.681, 0.6513], ["O", 0.3409, 0.14, 0.2417], ["Ga", 0.675, 0.003, 0.8608], ["O", 0.882, 0.0815, 0.5609], ["O", 0.8047, 0.4844, 0.3133], ["O", 0.8708, 0.1918, 0.9351], ["Ga", 0.8673, 0.0046, 0.7056], ["Si", 0.3715, 0.8391, 0.4614], ["O", 0.3369, 0.5756, 0.6733], ["Si", 0.8914, 0.446, 0.2126], ["O", 0.2788, 0.5295, 0.263], ["O", 0.9768, 0.099, 0.7413], ["O", 0.1395, 0.1808, 0.3515], ["O", 0.0983, 0.2566, 0.5737], ["O", 0.9741, 0.7714, 0.8285], ["Si", 0.8528, 0.7968, 0.8806], ["O", 0.5931, 0.4623, 0.1442], ["O", 0.6137, 0.9373, 0.6218], ["Ga", 0.718, 0.8425, 0.5698], ["O", 0.011, 0.8418, 0.18], ["O", 0.4761, 0.7575, 0.002], ["Ga", 0.274, 0.6843, 0.2739], ["Ga", 0.7459, 0.3799, 0.4083], ["O", 0.1747, 0.0131, 0.1336], ["O", 0.9913, 0.5306, 0.2057], ["Ga", 0.51, 0.6379, 0.367], ["O", 0.2917, 0.9371, 0.4002], ["O", 0.6616, 0.5391, 0.7129], ["Ga", 0.1242, 0.4944, 0.2778], ["Ga", 0.2938, 0.2746, 0.1653], ["O", 0.1058, 0.2792, 0.8587], ["O", 0.3552, 0.8652, 0.8444], ["O", 0.8664, 0.8655, 0.6188], ["Ga", 0.2728, 0.0863, 0.3729], ["O", 0.9283, 0.6256, 0.4903], ["Ga", 0.2452, 0.2079, 0.8771], ["O", 0.5127, 0.7151, 0.7875], ["Si", 0.6145, 0.0718, 0.629], ["O", 0.3084, 0.3704, 0.4207], ["O", 0.5706, 0.9047, 0.8669], ["O", 0.3598, 0.8097, 0.5898], ["O", 0.119, 0.4817, 0.6633], ["O", 0.4067, 0.3546, 0.2257], ["Ga", 0.0563, 0.2457, 0.2316], ["O", 0.2828, 0.7982, 0.1728], ["Ga", 0.0618, 0.5429, 0.5267], ["O", 0.9185, 0.0073, 0.054], ["O", 0.1267, 0.6629, 0.3158], ["O", 0.2795, 0.0229, 0.6876], ["Ga", 0.6497, 0.6268, 0.8309], ["Ga", 0.1952, 0.6112, 0.7014], ["Ga", 0.4403, 0.8192, 0.1401], ["O", 0.6481, 0.2962, 0.3445], ["Ga", 0.7107, 0.7532, 0.2223], ["O", 0.7321, 0.694, 0.5686], ["Si", 0.3691, 0.4373, 0.3296], ["Ga", 0.2884, 0.0523, 0.0552], ["O", 0.8203, 0.0853, 0.3541], ["O", 0.8321, 0.2674, 0.4868], ["O", 0.5315, 0.6274, 0.5439], ["O", 0.4248, 0.9793, 0.1039], ["O", 0.6117, 0.5473, 0.9517], ["O", 0.5767, 0.8581, 0.2328], ["O", 0.8317, 0.4376, 0.0928], ["O", 0.6536, 0.6735, 0.349], ["O", 0.9636, 0.8479, 0.4089], ["O", 0.9362, 0.3284, 0.2721], ["O", 0.0131, 0.1853, 0.1065], ["O", 0.0989, 0.441, 0.4223], ["O", 0.4812, 0.4916, 0.3653], ["O", 0.2523, 0.0509, 0.899], ["Ga", 0.9657, 0.2213, 0.8328], ["O", 0.7116, 0.0828, 0.73], ["Si", 0.789, 0.1415, 0.4689], ["Si", 0.6657, 0.1881, 0.0479], ["Si", 0.6589, 0.5854, 0.5885], ["O", 0.8014, 0.8977, 0.2027], ["O", 0.645, 0.079, 0.9816], ["Si", 0.8958, 0.8895, 0.1073], ["Si", 0.8991, 0.143, 0.0591], ["O", 0.5031, 0.8582, 0.4398], ["O", 0.1448, 0.89, 0.7887], ["O", 0.721, 0.4996, 0.5031], ["O", 0.1644, 0.351, 0.2006], ["O", 0.8635, 0.804, 0.0151], ["O", 0.6887, 0.6852, 0.0987], ["O", 0.6672, 0.1246, 0.5179], ["O", 0.5623, 0.2002, 0.1412], ["O", 0.8162, 0.9271, 0.8371], ["Ga", 0.5648, 0.3391, 0.2251], ["Ga", 0.4846, 0.0834, 0.1986], ["O", 0.173, 0.6684, 0.8333], ["O", 0.4976, 0.1297, 0.6615], ["Si", 0.4806, 0.8155, 0.8763], ["O", 0.2789, 0.2554, 0.7362], ["Ga", 0.1171, 0.3343, 0.707], ["O", 0.5473, 0.0446, 0.3319], ["Ga", 0.6943, 0.4325, 0.0303], ["Ga", 0.1499, 0.8714, 0.1158], ["Ga", 0.346, 0.146, 0.6424], ["Ga", 0.1878, 0.29, 0.4549], ["O", 0.7825, 0.1715, 0.1226], ["O", 0.3015, 0.1671, 0.4965], ["O", 0.1031, 0.686, 0.5831], ["O", 0.7645, 0.7148, 0.839], ["O", 0.3646, 0.7193, 0.3932], ["Ga", 0.9679, 0.7672, 0.5477], ["Si", 0.1061, 0.7828, 0.8621], ["O", 0.3006, 0.2089, 0.0266], ["Ga", 0.8415, 0.9373, 0.348], ["Ga", 0.7939, 0.6106, 0.4055], ["O", 0.8486, 0.7028, 0.2926]]}, "run_times": ["r²SCAN and HSE06 on the channel's crystal in our DFT code (8 atoms): 279 s on 16 vCPUs (AMD EPYC).", "melt, quench and vibrations of the glass with PET-MAD, 6 runs (122 atoms): 1,129 to 1,487 s each on 4 vCPUs (Intel Xeon).", "r²SCAN relaxation of the glass in our DFT code, 6 runs (122 atoms): 143 to 1,063 s each on 16 vCPUs (AMD EPYC, Intel Xeon).", "levels of the glass in our DFT code, once with HSE06 and twice with dielectric-dependent PBE0, 6 runs (122 atoms): 358 to 1,308 s each on 16 vCPUs (AMD EPYC, Intel Xeon).", "melt and quench of the insulator on the channel with PET-MAD, 10 runs (267 atoms): 806 to 2,492 s each on 16 vCPUs (AMD EPYC, Intel Xeon).", "r²SCAN relaxation of the stack in our DFT code, 10 runs (267 atoms): 362 to 891 s each on 16 vCPUs (AMD EPYC, Intel Xeon)."]}